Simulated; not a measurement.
{"formula": "GdCu2O4", "space_group": "C2/c", "property": "band gap", "method": {"name": "HSE06, without phonons or spin–orbit coupling", "program": "dft", "known_error": "In our tests on 44 magnetic insulators of 3d metals, HSE06 missed the measured gap, mostly an edge of absorption, by 0.7 eV on average, and was usually too wide."}, "notes": ["HSE06's band edges were sought on its k-mesh, at points where the ground state's bands lie at or near their edges, and where its own levels pointed to a narrower gap. So a place that symmetry doesn't fix is usually taken from those bands, and is only rough.", "HSE06 can hold up moments and open a false gap in a compound of more than divalent copper that is really a metal.", "HSE06 with spin–orbit coupling isn't set up here for magnets.", "Coordinates of k are in the reciprocal axes of the conventional cell.", "The remaining notes are on the crystal's structure and ground state.", "r²SCAN can choose the wrong magnetic order, or give one to a crystal that really has none."], "values": {"band_gap_eV": 1.83, "gap_type": "indirect", "valence_top_at": "near k = (0.37, 0.72, −0.13)", "conduction_bottom_at": "zone-boundary point k = (0, 1, 0)", "least_direct_gap_eV": 1.88, "least_direct_gap_at": "zone-boundary point k = (0, 1, 0)", "band_gap_with_spin_orbit_eV": null}, "structure": {"cell": {"a": 7.931, "b": 9.605, "c": 5.661, "beta": 133.77}, "sites": [["Gd", "4e", 0, 0.3754, 0.25], ["Cu", "4a", 0, 0, 0], ["Cu", "4c", 0.25, 0.25, 0], ["O", "8f", 0.1521, 0.1779, 0.1896], ["O", "8f", 0.2145, 0.4245, 0.102]], "relaxed_in": "r²SCAN", "starting_structure": "a calculated one from the Materials Project"}, "ground_state": {"method": "r²SCAN", "program": "dft", "energy_above_hull_meV_per_atom": 0, "band_gap_eV": 0.4, "magnetic_order": "antiferromagnetic"}, "run_times": {"this_property": ["HSE06 single point with band energies (14 atoms, 48 k-points, bands at 2 k-points, spin-polarised): 2.5 min on 16 vCPUs (AMD EPYC)."]}}